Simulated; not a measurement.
{"formula": "HfZn2Al5", "space_group": "C2/m", "property": "orbital make-up of the electronic states", "method": {"name": "r²SCAN, with Löwdin's projections of the states", "program": "our DFT code", "known_error": "In our tests on 61 crystals, our DFT code and VASP agreed within 0.05 eV on a centre and 1 point on a share nine times in ten, but another choice of orbitals often changes a share by 10 to 60% of itself, and typically moves a centre by 0.1 eV, or by 0.3 for an early metal's d and 0.7 for a metal's p."}, "notes": ["Our DFT code projects the states on free atoms' orbitals, made orthogonal by Löwdin's method, and our own script averages over energy, so counts and shares are approximate.", "A shell's centre is the mean energy of the middle 80% of its filled states, over all its element's atoms, and its marks are the means around their 10% and 90% points. Its count includes its share of the bonds, so a formally empty shell has one too.", "In our tests against measurement (in arXiv:1505.05245 and arXiv:2007.11150), r²SCAN put the d states of Zn and Cd 1.6 to 3.2 eV too high.", "Energies are from the Fermi level, and states are counted down to −17 eV. A shell may have gaps between its marks, so its centre is a mean and needn't be a level. Weight in a distant band can pull a mark far out, and the centre too.", "Densities of states are of both spins, and are converged to about 5%, except beside narrow peaks and in dips. Those at the Fermi level are averaged over about 0.1 eV, so beside a steep edge they take in its tail.", "The rest of the states lies in shells that aren't named, such as most elements' outer s, or in no orbital, as between the atoms. Most metals' empty p shells aren't projected on, so their neighbours' counts and shares take in part of that weight.", "These states are calculated without spin–orbit coupling, which would split Hf 5d."], "structure": {"cell": {"a": 5.71, "b": 5.489, "c": 8.647, "beta": 102.43}, "sites": [["Hf", "2a", 0, 0, 0], ["Zn", "4i", 0.2891, 0, 0.5215], ["Al", "2b", 0, 0.5, 0], ["Al", "8j", 0.1648, 0.2509, 0.7478]], "relaxed_in": "r²SCAN", "starting_structure": "a calculated one from the Alexandria database"}, "values": {"filled_shells": {"Hf 5d": {"electrons_per_atom": 3.6, "centre_eV": -2.53, "lower_mark_eV": -5.8, "upper_mark_eV": -0.5}, "Zn 3d": {"electrons_per_atom": 9.9, "centre_eV": -7.9, "lower_mark_eV": -8.3, "upper_mark_eV": -7.4}, "Al 3p": {"electrons_per_atom": 2.4, "centre_eV": -3.94, "lower_mark_eV": -8.3, "upper_mark_eV": -0.9}}, "states_at_the_fermi_level_per_eV_per_atom": 0.31, "mean_states_per_eV_per_atom_in_ranges_from_the_fermi_level": {"−1.5 to 0 eV": 0.36, "−0.3 to 0 eV": 0.32, "0 to 0.3 eV": 0.29, "0 to 1.5 eV": 0.37}, "shares_at_the_fermi_level_percent": {"Al 3p": 41, "Hf 5d": 23, "Zn 3d": 1, "the rest": 35}, "states_at_the_fermi_level_per_eV_per_atom_of_its_element": {"Hf 5d": 0.57, "Zn 3d": 0.013, "Al 3p": 0.21}}, "ground_state": {"method": "r²SCAN", "program": "our DFT code", "energy_above_hull_meV_per_atom": 66, "magnetic_order": "none"}, "notes_on_the_results": {"notes": ["Within 1.5 eV of the Fermi level the density of states, per eV and atom and averaged over about 0.1 eV, is highest (0.47) at +1.45 eV. Within 1.5 eV of the Fermi level it is lowest (0.28) at +0.15 eV."]}, "run_times": {"this_property": ["Our DFT code, r²SCAN single point with density of states (8 atoms, 405 k-points, 2,312-point k-mesh for the density of states): 20 s on 16 vCPUs (AMD EPYC)."]}}